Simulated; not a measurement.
{"formula": "Rb2AgIrCl6", "space_group": "Fm-3m", "property": "effective masses", "method": {"name": "r²SCAN+rVV10 without spin–orbit coupling or phonons, as the bare bands' conductivity masses, averaged over each edge's carriers at 300 K", "program": "The DFT code and BoltzTraP2 26.3.1"}, "notes": ["The distance to the next band is the least at one k-point, among the states within 0.1 eV of the edge.", "Spin–orbit coupling on its heavy atoms can change the masses markedly.", "Spin–orbit coupling splits a degenerate valence top, and in our tests on nine cubic crystals made the holes' density-of-states mass 1.8 times lighter.", "The remaining notes are on the crystal's structure and ground state.", "r²SCAN+rVV10 puts Cu's and Ag's filled d levels too high, so such a compound's gap is typically 1 to 2 eV too narrow, and can close.", "With spin–orbit coupling a gap in r²SCAN+rVV10 is usually too narrow, so it needn't be nearer the real one than the gap without."], "caution": "Some of these results are doubtful; see the notes after them.", "values": {"electron_mass_mₑ": 0.41, "electron_density_of_states_mass_mₑ": 0.85, "effective_density_of_conduction_states_at_300_K_per_cm3": 2e+19, "conduction_bottom_at": "X", "distance_to_the_next_conduction_band_eV": 2.05, "hole_mass_mₑ": 2.6, "hole_density_of_states_mass_mₑ": 12, "effective_density_of_valence_states_at_300_K_per_cm3": 9.9e+20, "valence_top_at": "X", "distance_to_the_next_valence_band_eV": 0.0}, "structure": {"cell": {"a": 9.998}, "sites": [["Rb", "8c", 0.25, 0.25, 0.25], ["Ag", "4a", 0, 0, 0], ["Ir", "4b", 0.5, 0.5, 0.5], ["Cl", "24e", 0.2639, 0, 0]], "relaxed_in": "r²SCAN+rVV10", "starting_structure": "a calculated one from the Alexandria database"}, "ground_state": {"method": "r²SCAN+rVV10", "program": "dft", "energy_above_hull_meV_per_atom": 0, "magnetic_order": "none"}, "notes_on_the_results": {"notes": ["Two bands meet at the valence top, to within 5 meV.", "The gap of these bands, 1.08 eV, is well under HSE06's with spin–orbit coupling, 2.05, so their edges may be other states than the real ones, or have other shapes."], "on_the_method": {"known_error": "These bands' gap is far from HSE06's, which our tests don't cover, and a light band's mass can then be off by a factor of two or more."}}, "run_times": {"this_property": ["r²SCAN+rVV10 single point with band energies, 3 runs (10 atoms, 4×4×4 k-mesh): from 8 s (bands at 1 k-point) to 10 s (bands at 19 k-points) on 4 vCPUs (Intel Xeon), summing to 27 s.", "r²SCAN+rVV10 single point with band energies, 4 runs (10 atoms, 4×4×4 k-mesh): from 4 s (bands at 77 k-points) to 14 s (bands at 320 k-points) on 16 vCPUs (AMD EPYC), summing to 29 s.", "BoltzTraP2, band interpolation and Boltzmann transport (10 atoms, 4 bands, 206 irreducible k-points): 8 s on 4 vCPUs (AMD EPYC).", "Together these used 10 vCPU-minutes."]}}